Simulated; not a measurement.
{"title": "A matched pair for the selective deposition of Ru: Ru(EtCp)₂, with Si(nPr)(OMe)₃ as the inhibitor, on TaN(100) and on SiOCH", "precursor": "Ru(EtCp)₂ [bis(ethylcyclopentadienyl)ruthenium]", "inhibitor": "Si(nPr)(OMe)₃ [trimethoxy(propyl)silane]", "series": ["Selective deposition: Ru(EtCp)₂ [bis(ethylcyclopentadienyl)ruthenium], after Si(nPr)(OMe)₃ [trimethoxy(propyl)silane], on two surfaces. The first is each member in turn, and the second is methylated amorphous SiO₂ (a model of SiOCH), with 2.8 Si–CH₃ and 1.4 OH per nm²", "Selective deposition: Ru(EtCp)₂ [bis(ethylcyclopentadienyl)ruthenium], after each inhibitor, on two surfaces. The first is bare cubic TaN(100), distorted, and the second is methylated amorphous SiO₂ (a model of SiOCH), with 2.8 Si–CH₃ and 1.4 OH per nm²"], "method": "Plane-wave PAW DFT, on periodic slabs. Learned potentials quenched any glass and proposed the poses and paths, and r²SCAN+rVV10 refined the lowest, so it gives the structures, bond lengths and charges. The other functionals' energies are single points on those structures, with hybrids only where the slab has a gap. A lower pose or path may exist, and only a few sorts of first reaction were searched. On a layer those were up to three sorts at what is left of the surface, and one attack on the inhibitor.", "known_errors": "Such calculations failed our test of whether they predict a measured selectivity. A kinetic rule, which we fixed beforehand, turned their energies into a call of growth on one surface, on the other, or with no selectivity. It was right for 22 of 50 published cases (44%), where always saying “no selectivity” is right for 25. Of the 25 selective cases it got 6 and had 3 backwards, and it called 9 of the other 25 selective. Where all the functionals agreed it was right for 19 of 38. On 24 further cases it got 11, as does that same guess. This tests the slabs, the energies and that rule together, and says nothing of any one energy's accuracy. The simpler comparisons of rates that are given here weren't tested themselves, and neither they nor the methods' agreement should be read as a forecast of whether or where a film grows. Each surface is one small, ideal patch, which is taken to stay as it is. A rate is that of the most reactive site that was found, however scarce, so a face with few such sites can seem as reactive as one with many. Steps, grain boundaries, dirt, later reactions, the precursor's decomposition in the gas and the growth of nuclei are left out, so a ratio of first steps' rates isn't a film's selectivity. This method's transition states missed our check against measurements: r²SCAN+rVV10 put 18 of 19, mostly of small molecules on silicon and metals, lower against the gas than experiments do, and was off by 0.38 eV on average (76% of their mean size, or 3.7 decades in a rate at 250 °C), and rev-vdW-DF2 by 0.30 eV (59%). A second check judged r²SCAN+rVV10's mean errors by pass marks that we fixed beforehand. Its measurements are mostly of small molecules, and its desorptions mostly of weakly bound ones, near 200 K. The 55 free-energy barriers to desorption from metals were 22% off, mostly too high, which passes, but is no better than guessing one value for all (rev-vdW-DF2 was 30% off, mostly too low, and misses). Without Au and Ag r²SCAN+rVV10's error is 32%, which would miss. The 31 on bare oxides and graphite were 18% off, which passes (rev-vdW-DF2 was 29% off, and misses). The 20 prefactors of desorption were 1.5 decades off, mostly too high, which only just passes, but is no better than guessing one value for all. The 16 free-energy barriers to a first reaction on metals were 26% off, mostly too low, which misses (rev-vdW-DF2 was 26% off, mostly too low, and misses). The 14 free-energy barriers to a layer's decomposition on metals were 51% off, mostly too high, which misses, and is no better than guessing one value for all (rev-vdW-DF2 was 50% off, and misses). The worst was four times too high, in a perfect layer that left its fragments no free site, and 3 more layers gave no value. The 10 chances that a precursor reacts at a collision were 4.2 decades off, too high in 8, which misses, and is no better than guessing one value for all (rev-vdW-DF2 was 4.0 decades off, too high in 8, and misses). About half of those references are our estimates from the dose that saturates a face, whereas the calculation is for its best site. The 12 chances that H₂ or CH₄ reacts at a collision with a metal were 1.6 decades off, too high in 12, which passes (rev-vdW-DF2 was 1.0 decades off, too high in 10, and passes). The 43 full layers' densities were 27% off, which misses. On metals the outcome was right for 42 of 43 molecules that react on heating, and 18 of 27 that leave whole, which misses. Another 5 of its slowest cases hadn't ended. No rate was checked for a precursor of Mo, Ru or Hf, on a native oxide, or for any precursor on a layer. The TaN(100) slab isn't in its lowest form. The values here count from the slab as it was prepared, unless they say otherwise. We didn't test whether a state has taken a lower form. Our TaN(100) has only three planes, which may be too few. The SiOCH slab may not be in its lowest form. ", "definitions": "Energies are electronic ones, in eV, with no zero-point term. A binding energy, a top and a reaction energy count from the surface and the molecule apart, and are negative where they lie lower. A reaction's top is its highest saddle, or what stands in for one, and its products may lie higher still. Its barrier is that top above the whole molecule's bound state, as it's given. No barrier was searched between that state and the gas or a path's start, so the desorption barrier is taken as the binding's size. A reaction's values are those of the site where its path was followed, and its product may lie lower at another. A table of the fastest reaction's rates takes each method's own fastest at each temperature. But on a layer each reaction's way in from the gas was followed too, and gives the top where it's the harder step. A star marks what is bound to the surface, and ·H a molecule or ligand that has taken up a hydrogen.", "rates": {"about": "Rates are by transition-state theory, from each named method's energies on r²SCAN+rVV10's structures, with a value for each temperature. The spread is the range of the methods' logarithms. rev-vdW-DF2 and optB88-vdW are close kin, so their agreement shows little. Gases are ideal, with their translation, rigid rotation, symmetry number and spin. Calculated vibrations are r²SCAN+rVV10's harmonic ones, of the whole molecule and of the surface's light atoms that it engages. A small imaginary one counts as real, and any under 50 cm⁻¹ is raised to that. Estimated vibrations come from a rule of ours, which turns a gas's rigid motions into soft vibrations and is fitted to calculated ones, so their prefactors are only typical ones. On 919 calculated states, most of them outside that fit, it misses the free energy's thermal part by 12% on average (about 13-fold in a rate at 280 °C), and by far more with bulky ligands, so it's shifted to match a like calculated state where there is one. For a bulky precursor that is bonded or reacting on an insulator's layer, that shift instead comes from fits of ours to how tightly its structure is held, made on about 4,000 calculated states. With each face left out in turn, they miss those states' thermal part by 5% on average (about threefold in a rate at 250 °C). They're less sure in the most crowded states, and at a top that is no saddle. On a conductor's layer the same fits are used, and are less sure, since they were made on insulators. They're corrected there by half of their mean miss on the clean face, for that precursor or else for others. Every site is taken to cover 0.2 nm², to match the calculated one, to ignore its neighbours and to trap each molecule that strikes it while it's empty. Desorption follows from that by detailed balance. “At once” marks a constant over kT/h, about 10¹³ s⁻¹, where this theory fails and no spread is given. A reaction's rate is how fast an unreacted site is converted for good, if that were its only reaction. A product can fall back until its by-product leaves, or until a further step uses it up, which is assumed to take a second. Only the time that a site spends unreacted is counted, so a rate can exceed that step's. An H atom that splits off an arriving molecule on a metal is assumed not to return. The rate includes the wait for a molecule, so it can't exceed the collisions, and methods that all reach that limit may still differ on the barrier. Tunnelling, other conformers and a weakly bound molecule's free gliding are left out, so the spread isn't the whole error. These are single steps on an ideal face, and not rates of growth.", "celsius": [150, 250, 350], "pressures_Pa": {"precursor": 10, "inhibitor": 100}}, "surfaces": {"TaN(100)": {"is": "bare cubic TaN(100), distorted", "note": "Real cubic TaN has vacancies. This perfect, thin slab distorts, which lifts one top N in four and lowers the energy by about 0.17 eV for each top Ta. That pattern is this cell's, not a measured one, and an adsorbate can change it.", "work_function_eV": {"r²SCAN+rVV10": 3.34}}, "SiOCH": {"is": "methylated amorphous SiO₂ (a model of SiOCH), with 2.8 Si–CH₃ and 1.4 OH per nm²", "note": "This is one patch of 1.5 nm² of one glass, whose sites differ from each other and from other patches'. It has strained small rings, and hollows about 5 Å deep. Its methyls are all on top, where a real low-k film also has them inside, and often pores.", "slab's_band_edges_from_the_vacuum_eV": {"r²SCAN+rVV10": {"highest_filled": -7.73, "lowest_empty": -1.43}, "HSE06-D3(BJ)": {"highest_filled": -8.57, "lowest_empty": -1.24}}}}, "precursor_on_the_clean_surfaces": {"TaN(100)": {"cell": "1.54 nm², 96 atoms before the gas, 3×3 k-points and 510 eV", "doubts": ["Some of these results are doubtful; see the notes after them."], "whole_molecule": {"held_by": "no bond or hydrogen bond, going by distances", "shortest_distances_Å": {"its H to the face's Ta": 2.38}, "bader_charge_of_the_bound_molecule_e": -0.04, "binding_energy_eV": {"r²SCAN+rVV10": -1.19, "rev-vdW-DF2": -0.9, "optB88-vdW": -1.09, "spread": "0.29 eV (24%)"}, "vibrations": "calculated", "desorption": {"log10_prefactor_per_second_at_250_C": 17.5, "log10_rate_constant_per_second": {"r²SCAN+rVV10": [4.3, 6.8, 8.5], "rev-vdW-DF2": [7.7, 9.6, 10.9], "optB88-vdW": [5.4, 7.8, 9.3], "spread": [3.4, 2.8, 2.4]}}}, "fastest_reaction_by_r²SCAN+rVV10_at_250_C": {"equation": "Ru(EtCp)₂ → Ru(EtCp)* + EtCp*", "doubts": ["Some of these results are doubtful; see the notes after them."], "sort": "scission of its Ru–EtCp bond", "lengths_at_its_top_Å": {"Ru–C, parting": 2.4}, "bader_charge_of_the_gas's_atoms_at_its_end_e": -1.03, "barrier_eV": {"rev-vdW-DF2": 0.94, "optB88-vdW": 0.84}, "vibrations": "calculated", "log10_prefactor_per_second_at_250_C": 12.4, "notes_on_the_results": {"doubts": ["One of its bonds parts where no saddle was located, so its saddle is that of another stage.", "Its reaction energy is that of a lower form of the product, to which no way was calculated."]}}, "log10_rate_of_the_fastest_reaction_per_site_per_second": {"rev-vdW-DF2": [-2.0, -1.7], "optB88-vdW": [0.9, 0.6]}, "other_reactions": [{"equation": "Ru(EtCp)₂ → C₁₄H₁₇Ru* + H*, by C–H scission, on the face's metal atoms", "doubts": ["Some of these results are doubtful; see the notes after them."], "notes_on_the_results": {"doubts": ["Its reaction energy is that of a lower form of the product, to which no way was calculated."]}}, {"equation": "Ru(EtCp)₂ → C₁₄H₁₇Ru* + H*, by C–H scission, with the H going to the face's N", "notes_on_the_results": {"doubts": ["At 250 °C its product mostly falls back."]}}], "notes_on_the_results": {"doubts": ["The single point of the bound molecule has a force of 0.10 eV/Å, where the run that made its structure had 0.02. That run had no spin, and the single point has moments."]}}, "SiOCH": {"cell": "1.45 nm², 109 atoms before the gas, 1×1 k-points and 540 eV", "whole_molecule": {"held_by": "no bond or hydrogen bond, going by distances", "shortest_distances_Å": {"its C to the face's H": 2.1}, "bader_charge_of_the_bound_molecule_e": 0.03, "binding_energy_eV": {"r²SCAN+rVV10": -0.84, "rev-vdW-DF2": -0.77, "optB88-vdW": -1.1, "HSE06-D3(BJ)": -0.97, "ωB97M-V": -0.9, "spread": "0.33 eV (39%)"}, "vibrations": "calculated", "desorption": {"log10_prefactor_per_second_at_250_C": 17.3, "log10_rate_constant_per_second": {"r²SCAN+rVV10": [8.6, 10.3, 11.4], "rev-vdW-DF2": [9.3, 10.9, 11.9], "optB88-vdW": [5.5, 7.8, 9.3], "HSE06-D3(BJ)": [7.0, 9.0, 10.3], "ωB97M-V": [7.8, 9.6, 10.8], "spread": [3.8, 3.1, 2.6]}}}, "fastest_reaction_by_r²SCAN+rVV10_at_250_C": {"equation": "O–H* + Ru(EtCp)₂ → O–Ru(EtCp)* + EtCpH", "doubts": ["Some of these results are doubtful; see the notes after them."], "sort": "exchange of its EtCp with the face's O–H", "lengths_at_its_top_Å": {"O–H, parting": 1.24, "H–C, forming": 1.35, "Ru–O, forming": 2.17}, "barrier_eV": {"r²SCAN+rVV10": 2.02, "rev-vdW-DF2": 1.98, "optB88-vdW": 1.91, "HSE06-D3(BJ)": 2.21, "ωB97M-V": 2.35, "spread": "0.44 eV (22%)"}, "reaction_energy_with_the_by_product_in_the_gas_eV": {"r²SCAN+rVV10": 1.98, "rev-vdW-DF2": 1.89, "optB88-vdW": 1.57, "HSE06-D3(BJ)": 1.96, "ωB97M-V": 2.02, "spread": "0.45 eV (23%)"}, "desorption_barrier_of_the_by_product_eV": {"r²SCAN+rVV10": 1.73, "rev-vdW-DF2": 1.62, "optB88-vdW": 1.71, "HSE06-D3(BJ)": 1.57, "ωB97M-V": 1.57, "spread": "0.16 eV (9%)"}, "vibrations": "calculated", "log10_prefactor_per_second_at_250_C": 12.2, "notes_on_the_results": {"doubts": ["A stretch of its way has no located saddle, and a higher one may lie there."]}}, "log10_rate_of_the_fastest_reaction_per_site_per_second": {"r²SCAN+rVV10": [-18.6, -14.5, -11.5], "rev-vdW-DF2": [-17.8, -13.6, -10.9], "optB88-vdW": [-13.9, -10.6, -8.3], "HSE06-D3(BJ)": [-18.7, -14.3, -11.4], "ωB97M-V": [-19.5, -15.1]}}}, "inhibitor_on_the_clean_surfaces": {"TaN(100)": {"cell": "1.54 nm², 96 atoms before the gas, 3×3 k-points and 540 eV", "doubts": ["Some of these results are doubtful; see the notes after them."], "whole_molecule": {"held_by": "1 bond between its Si and the face's N and 3 bonds between its O and the face's Ta", "shortest_distances_Å": {"its Si to the face's N": 1.74, "its O to the face's Ta": 2.19}, "its_most_stretched_bond": "Si–O, by 15%", "bader_charge_of_the_bound_molecule_e": 0.0, "binding_energy_eV": {"r²SCAN+rVV10": -3.26, "rev-vdW-DF2": -2.81, "optB88-vdW": -3.03, "spread": "0.45 eV (14%)"}, "vibrations": "calculated", "desorption": {"log10_prefactor_per_second_at_250_C": 21.8, "log10_rate_constant_per_second": {"r²SCAN+rVV10": [-16.0, -8.7, -3.8], "rev-vdW-DF2": [-10.6, -4.4, -0.2], "optB88-vdW": [-13.2, -6.5, -1.9], "spread": [5.4, 4.3, 3.6]}}}, "fastest_reaction_by_r²SCAN+rVV10_at_250_C": {"equation": "Si(nPr)(OMe)₃ → C₆H₁₅O₃Si* + H*, by C–H scission, on the face's metal atoms", "sort": "scission of one of its C–H bonds on the face's metal atoms", "lengths_at_its_top_Å": {"C–H, parting": 1.49}, "bader_charge_of_the_gas's_atoms_at_its_end_e": -0.9, "barrier_eV": {"r²SCAN+rVV10": 1.19, "rev-vdW-DF2": 1.24, "optB88-vdW": 1.34, "spread": "0.15 eV (13%)"}, "top_eV": {"r²SCAN+rVV10": -2.07, "rev-vdW-DF2": -1.57, "optB88-vdW": -1.68, "spread": "0.50 eV (24%)"}, "reaction_energy_eV": {"r²SCAN+rVV10": -3.63, "rev-vdW-DF2": -2.99, "optB88-vdW": -3.19, "spread": "0.64 eV (18%)"}, "vibrations": "calculated", "log10_prefactor_per_second_at_250_C": 11.7}, "log10_rate_of_the_fastest_reaction_per_site_per_second": {"r²SCAN+rVV10": [-1.1, 3.0], "rev-vdW-DF2": [-1.6, 0.9, 2.7], "optB88-vdW": [-2.8, -0.1]}, "other_reactions": [{"equation": "Si(nPr)(OMe)₃ → C₆H₁₅O₃Si* + H*, by C–H scission, with the H going to the face's N", "r²SCAN+rVV10": {"reaction_energy_eV": -2.79}, "notes_on_the_results": {"doubts": ["At 250 °C its product mostly falls back."]}}], "notes_on_the_results": {"doubts": ["The single point of the bound molecule has a force of 0.13 eV/Å, where the run that made its structure had 0.03. That run had no spin, and the single point has moments."]}}, "SiOCH": {"cell": "1.45 nm², 109 atoms before the gas, 1×1 k-points and 540 eV", "whole_molecule": {"held_by": "1 hydrogen bond between its O and the face's H", "shortest_distances_Å": {"its O to the face's H": 1.65}, "bader_charge_of_the_bound_molecule_e": 0.04, "binding_energy_eV": {"r²SCAN+rVV10": -1.0, "rev-vdW-DF2": -0.93, "optB88-vdW": -1.26, "HSE06-D3(BJ)": -1.11, "ωB97M-V": -1.05, "spread": "0.33 eV (33%)"}, "vibrations": "calculated", "desorption": {"log10_prefactor_per_second_at_250_C": 19.6, "log10_rate_constant_per_second": {"r²SCAN+rVV10": [9.0, 11.0, 12.4], "rev-vdW-DF2": [9.8, 11.7, 12.9], "optB88-vdW": [5.8, 8.5, 10.3], "HSE06-D3(BJ)": [7.6, 9.9, 11.5], "ωB97M-V": [8.3, 10.5, 12.0], "spread": [4.0, 3.2, 2.6]}}}, "fastest_reaction_by_r²SCAN+rVV10_at_250_C": {"equation": "O–H* + Si(nPr)(OMe)₃ → O–Si(nPr)(OMe)₂* + MeOH", "doubts": ["Some of these results are doubtful; see the notes after them."], "sort": "exchange of its OMe with the face's O–H", "lengths_at_its_top_Å": {"O–H, parting": 1.46, "Si–O, parting": 1.82, "H–O, forming": 1.04, "Si–O, forming": 2.11}, "barrier_eV": {"r²SCAN+rVV10": 1.19, "rev-vdW-DF2": 1.17, "optB88-vdW": 1.21, "HSE06-D3(BJ)": 1.28, "ωB97M-V": 1.19, "spread": "0.11 eV (9%)"}, "top_eV": {"r²SCAN+rVV10": 0.19, "rev-vdW-DF2": 0.24, "optB88-vdW": -0.05, "HSE06-D3(BJ)": 0.17, "ωB97M-V": 0.14, "spread": "0.29 eV (153%)"}, "reaction_energy_with_the_by_product_in_the_gas_eV": {"r²SCAN+rVV10": -0.67, "rev-vdW-DF2": -0.62, "optB88-vdW": -0.88, "HSE06-D3(BJ)": -0.86, "ωB97M-V": -0.77, "spread": "0.26 eV (39%)"}, "desorption_barrier_of_the_by_product_eV": {"r²SCAN+rVV10": 0.34, "rev-vdW-DF2": 0.3, "optB88-vdW": 0.4, "HSE06-D3(BJ)": 0.33, "ωB97M-V": 0.34, "spread": "0.10 eV (29%)"}, "vibrations": "calculated", "log10_prefactor_per_second_at_250_C": 10.7, "notes_on_the_results": {"doubts": ["One of its bonds parts where no saddle was located, so its saddle is that of another stage."]}}, "log10_rate_of_the_fastest_reaction_per_site_per_second": {"r²SCAN+rVV10": [-6.9, -6.3, -5.9], "rev-vdW-DF2": [-7.5, -6.8, -6.3], "optB88-vdW": [-4.1, -4.0, -4.0], "HSE06-D3(BJ)": [-6.7, -6.1, -5.8], "ωB97M-V": [-6.3, -5.8, -5.5], "spread": [3.4, 2.8, 2.3]}}}, "inhibitor_layers": {"TaN(100)": {"form": "a layer of SiC₆H₁₅O₃ from Si(nPr)(OMe)₃, held by Si–N, O–Ta and C–Ta bonds (Si(nPr)(OMe)₃ → SiC₆H₁₅O₃* + ½ H₂)", "doubts": ["Some of these results are doubtful; see the notes after them."], "molecules_in_the_cell": 2, "molecules_per_nm2": 1.3, "height_Å": 4.1, "bonds_to_the_face": {"Si–N": {"for_each_molecule": 1.0, "mean_Å": 1.78}, "C–Ta": {"for_each_molecule": 1.0, "mean_Å": 2.36}, "O–Ta": {"for_each_molecule": 3.0, "mean_Å": 2.18}}, "share_of_the_face_hidden_from_above": 0.72, "widest_opening_from_above_Å": 3.8, "widest_opening_with_one_missing_Å": 7.3, "energy_of_adding_the_first_eV": {"r²SCAN+rVV10": -3.09, "rev-vdW-DF2": -2.54, "optB88-vdW": -2.7, "spread": "0.55 eV (18%)"}, "notes_on_the_results": {"doubts": ["The program warned of the clean slab (uncompensated moments).", "The single point of the cell with 2 molecules lies 0.07 eV below its relaxation's last energy, so the two are in unlike electronic states."]}}, "SiOCH": {"form": "a layer of SiC₅H₁₃O₂ from Si(nPr)(OMe)₃, held by Si–O bonds, in place of some of the face's H (Si(nPr)(OMe)₃ + H* → SiC₅H₁₃O₂* + CH₄O)", "doubts": ["Some of these results are doubtful; see the notes after them."], "molecules_in_the_cell": 1, "molecules_per_nm2": 0.7, "height_Å": 3.7, "bonds_to_the_face": {"Si–O": {"for_each_molecule": 1.0, "mean_Å": 1.63}}, "share_of_the_face_hidden_from_above": 0.32, "widest_opening_from_above_Å": 8.2, "face's_protons_left_in_the_cell": {"O–H": 1}, "energy_of_adding_the_first_eV": {"r²SCAN+rVV10": -0.73, "rev-vdW-DF2": -0.69, "optB88-vdW": -0.93, "HSE06-D3(BJ)": -0.88, "ωB97M-V": -0.81, "spread": "0.24 eV (33%)"}, "notes_on_the_results": {"doubts": ["By r²SCAN+rVV10 this form wouldn't be taken up in 100 s at 100 Pa and then stay for a second, between 100 and 300 °C, so the layer may not form.", "The layer that we call full hides 32% of the face, not counting the face's own groups, and has an opening 8.2 Å wide. Molecules in another form might fill that."]}}}, "precursor_on_a_full_layer": {"TaN(100)": {"cell": "1.54 nm², with 146 atoms in the slab and its layer, 3×3 k-points and a cutoff of 540 eV", "not_searched": ["The clean face's reaction Ru(EtCp)₂ → C₁₄H₁₇Ru* + H*, by C–H scission, with the H going to the face's N wasn't searched here.", "The products of scission of its Ru–EtCp bond didn't keep their bonds as DFT relaxed them."], "whole_molecule": {"held_by": "no bond or hydrogen bond, going by distances", "shortest_distances_Å": {"its H to an inhibitor's H": 2.15}, "height_of_its_Ru_above_the_undisturbed_layer's_highest_heavy_atom_Å": 0.8, "bader_charge_of_the_bound_molecule_e": -0.03, "binding_energy_eV": {"r²SCAN+rVV10": -0.92, "rev-vdW-DF2": -0.74, "optB88-vdW": -1.06, "spread": "0.32 eV (35%)"}, "vibrations": "estimated", "desorption": {"log10_prefactor_per_second_at_250_C": 18.2, "log10_rate_constant_per_second": {"r²SCAN+rVV10": [8.6, 10.5, 11.7], "rev-vdW-DF2": [10.8, 12.2, "at once"], "optB88-vdW": [6.9, 9.1, 10.6], "spread": [3.9, 3.1, null]}}}, "fastest_reaction_by_r²SCAN+rVV10_at_250_C": {"equation": "Ru(EtCp)₂ → C₁₄H₁₇Ru* + H*, by C–H scission, on the face's metal atoms", "doubts": ["Some of these results are doubtful; see the notes after them."], "sort": "scission of one of its C–H bonds on the face's metal atoms", "lengths_at_its_top_Å": {"C–H, parting": 1.45}, "barrier_eV": {"r²SCAN+rVV10": 1.32, "rev-vdW-DF2": 1.42}, "top_eV": {"r²SCAN+rVV10": 0.4, "rev-vdW-DF2": 0.68, "optB88-vdW": 0.34, "spread": "0.34 eV (85%)"}, "reaction_energy_eV": {"r²SCAN+rVV10": -0.29, "rev-vdW-DF2": 0.1, "optB88-vdW": -0.35, "spread": "0.45 eV (155%)"}, "vibrations": "estimated", "log10_prefactor_per_second_at_250_C": 12.6, "notes_on_the_results": {"doubts": ["By r²SCAN+rVV10 at 250 °C its H could return within a second, so its rate holds only if that H is carried off.", "Its saddle wasn't followed down to the reactants and the products."]}}, "log10_rate_of_the_fastest_reaction_per_site_per_second": {"r²SCAN+rVV10": [-5.7, -4.9, -4.4], "rev-vdW-DF2": [-9.0, -7.6, -6.7], "optB88-vdW": [-4.9, -4.3, -3.9], "spread": [4.1, 3.3, 2.8]}}, "SiOCH": "It wasn't calculated, since this layer isn't shown to stay at any of these temperatures, by any of the methods."}, "precursor_on_a_layer_with_one_molecule_missing": {"TaN(100)": {"cell": "1.54 nm², with 121 atoms in the slab and its layer, 3×3 k-points and a cutoff of 540 eV", "not_searched": ["The clean face's reaction Ru(EtCp)₂ → C₁₄H₁₇Ru* + H*, by C–H scission, with the H going to the face's N wasn't searched here.", "The products of scission of its Ru–EtCp bond didn't keep their bonds as DFT relaxed them."], "whole_molecule": {"held_by": "bonding of its Ru to the face's N and bonding of its C to the face's Ta", "shortest_distances_Å": {"its C to the face's Ta": 2.31, "its Ru to the face's N": 2.06}, "height_of_its_Ru_above_the_undisturbed_layer's_highest_heavy_atom_Å": -0.6, "bader_charge_of_the_bound_molecule_e": -0.76, "binding_energy_eV": {"r²SCAN+rVV10": -1.03, "rev-vdW-DF2": -0.69, "optB88-vdW": -1.1, "spread": "0.41 eV (40%)"}, "vibrations": "estimated", "desorption": {"log10_prefactor_per_second_at_250_C": 18.8, "log10_rate_constant_per_second": {"r²SCAN+rVV10": [7.4, 9.6, 11.1], "rev-vdW-DF2": [11.5, 12.9, "at once"], "optB88-vdW": [6.6, 8.9, 10.5], "spread": [4.9, 4.0, null]}}}, "fastest_reaction_by_r²SCAN+rVV10_at_250_C": {"equation": "Ru(EtCp)₂ → C₁₄H₁₇Ru* + H*, by C–H scission, on the face's metal atoms", "doubts": ["Its product was made from a whole precursor that had reached the metal, by moving one H atom, and no path to that form was searched.", "Some of these results are doubtful; see the notes after them."], "sort": "scission of one of its C–H bonds on the face's metal atoms", "lengths_at_its_top_Å": {"C–H, parting": 1.33}, "barrier_eV": {"r²SCAN+rVV10": 1.16, "rev-vdW-DF2": 1.08, "optB88-vdW": 1.07, "spread": "0.09 eV (8%)"}, "reaction_energy_eV": {"r²SCAN+rVV10": -0.66, "rev-vdW-DF2": -0.33, "optB88-vdW": -0.77, "spread": "0.44 eV (67%)"}, "vibrations": "estimated", "log10_prefactor_per_second_at_250_C": 13.4, "notes_on_the_results": {"doubts": ["By r²SCAN+rVV10 at 250 °C its H could return within a second, so its rate holds only if that H is carried off.", "Its saddle wasn't followed down to the reactants and the products.", "The single point of the reaction's top lies 0.06 eV below the run that made its structure, so the two are probably in different electronic states."]}}, "log10_rate_of_the_fastest_reaction_per_site_per_second": {"r²SCAN+rVV10": [-2.2, -2.1, -2.0], "rev-vdW-DF2": [-5.2, -4.5, -4.0], "optB88-vdW": [-0.3, -0.5, -0.6], "spread": [4.9, 4.0, 3.4]}}, "SiOCH": "It wasn't calculated, since this layer isn't shown to stay at any of these temperatures, by any of the methods."}, "comparison": {"about": "These are calculated steps on ideal slabs, and no forecast of whether or where a film grows, even where the methods agree. A rule that we built on such steps called 22 of 50 published cases of selective deposition rightly (44%), where always saying “no selectivity” gets 25. What follows comes from the same states as the rates above. The precursor's uptake is how often an empty site gains it for at least a second. Where the bound molecule stays that long, every collision is assumed to count, less any that a calculated saddle before that state turns back. Otherwise it's the collisions times the chance of its likeliest reaction that leaves its central atom there. It has a range where a product can fall back or carry that atom off, or where the whole molecule, if it ignored its neighbours, would fill most sites but leaves within a second, as the further step that uses that state up takes a second or no time. Where r²SCAN+rVV10 has a by-product leave within that second, its calculated exit is the further step, and gives no range. By our own criterion the inhibitor stays where a lone molecule takes the layer's form within 100 s at 100 Pa, and then can't return to the gas within a second. A form that loses an H to a metal, or an acidic one to a bare metallic nitride's N or a metal's adsorbed O (whose hop to the metal is assumed), stays instead unless it's over 0.2 eV uphill in free energy, with that H adsorbed or gone as H₂ at 0.1 Pa, and always where we lack the H's energy. The layer is then taken to be complete, unless heat removes one of its molecules, or takes one over the top of a scission on a metal (other than a β hydrogen's), within a second, which may only thin it, and the precursor then has no rate. Nor has it where a form that wouldn't last crosses such a top, or loses one of two fragments other than H, sooner than it returns to the gas. Otherwise, where no form stays the surface is taken to be clean, though a few molecules may still break there, and where only another form does, whose layer wasn't calculated, the precursor has no rate. A layer is full by our own cut-off on what a further molecule gains, and a missing molecule's site is as it was before the inhibitor came. Further bonds, cross-links and reactions of a molecule's leftover ligands are left out, and only a few sorts of loss were searched. A form that has given off a by-product is assumed not to return, though on a hydroxylated oxide it might, by taking a neighbouring OH's proton.", "the_inhibitor's_fate": {"TaN(100)": {"note": "These leave out its decomposition, which has no calculated rate.", "r²SCAN+rVV10": ["stays unless it decomposes", "stays unless it decomposes", "stays unless it decomposes"], "rev-vdW-DF2": ["stays unless it decomposes", "stays unless it decomposes", "stays unless it decomposes"], "optB88-vdW": ["stays in another form", "stays unless it decomposes", "stays unless it decomposes"]}, "SiOCH": {"r²SCAN+rVV10": ["reacts too slowly to stay", "reacts too slowly to stay", "reacts too slowly to stay"], "rev-vdW-DF2": ["reacts too slowly to stay", "reacts too slowly to stay", "reacts too slowly to stay"], "optB88-vdW": ["reacts too slowly to stay", "reacts too slowly to stay", "reacts too slowly to stay"], "HSE06-D3(BJ)": ["reacts too slowly to stay", "reacts too slowly to stay", "reacts too slowly to stay"], "ωB97M-V": ["reacts too slowly to stay", "reacts too slowly to stay", "reacts too slowly to stay"]}}, "log10_of_the_precursor's_uptake_on_TaN(100)_over_that_on_SiOCH": {"without the inhibitor": {"r²SCAN+rVV10": ["16.7 to 20.6"], "rev-vdW-DF2": ["12.9 to 15.9", 11.8, 9.2], "optB88-vdW": ["11.7 to 15.4", 11.5, 8.9]}}, "at_250_C": {"the inhibitor": "By r²SCAN+rVV10, on TaN(100) the inhibitor stays unless it decomposes, and on SiOCH it reacts too slowly to stay. On TaN(100) each of its molecules keeps a reactive group on its Si, whose further reactions are left out. On TaN(100) no rate is given for the layer's loss by heat or H₂.", "without the inhibitor": "By r²SCAN+rVV10, on TaN(100) the precursor is taken up by reacting (Ru(EtCp)₂ → Ru(EtCp)* + EtCp*), at about 10^1 s⁻¹. On TaN(100) part of that reaction's way has no calculated top, so the rate may be too high. On SiOCH the precursor is taken up by reacting (O–H* + Ru(EtCp)₂ → O–Ru(EtCp)* + EtCpH), at under 10^-10 s⁻¹. On SiOCH part of that reaction's way has no calculated top, so the rate may be too high. Its calculated uptake is at least tenfold faster on TaN(100) by all 3 methods."}}, "run_times": {"about": "Measured hours of all the calculations that this pair draws on, most of which other records share. A card is a GPU.", "programs": ["dft", "dft", "PET-MAD-S 1.6.0", "dft-python", "simple-dftd3 1.7"], "r²SCAN+rVV10": {"core_hours": 6311.92, "card_hours": 0.04}, "rev-vdW-DF2": {"core_hours": 306.02}, "optB88-vdW": {"core_hours": 310.7}, "HSE06-D3(BJ)": {"core_hours": 1.28, "card_hours": 0.07}, "ωB97M-V": {"core_hours": 0.4, "card_hours": 0.17}, "searches, and other runs": {"core_hours": 996.93, "card_hours": 0.19}}}